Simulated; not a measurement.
{"formula": "Tl2Ni3Se4", "space_group": "Fmmm", "property": "lattice thermal conductivity", "of": {"temperature_K": 300}, "method": {"name": "the phonons' Boltzmann equation with three-phonon, four-phonon and isotope scattering, and wave-like tunnelling between branches, on forces from r²SCAN", "program": "The DFT code, phono3py 4.13 and FourPhonon 1.3, with our own scripts for the force constants", "known_error": "In our test of r²SCAN near 300 K on 7 crystals with such strongly damped phonons, it was typically a factor of 1.4 from the measured value, and mostly too low."}, "notes": ["The crystal is taken as perfectly ordered, and any mixing of its elements on one kind of site, as in a solid solution, would usually lower the conductivity, and greatly if their masses differ widely.", "The conductivity is a mean over directions, for the perfect lattice as it is at 0 K, whether or not that survives to this temperature.", "The force constants were fitted to the forces in 132 randomly displaced supercells, without the long-range forces of Born charges, for which the crystal's gap in r²SCAN is too narrow.", "The strongest bonds set the cubic forces' share, which says little of a loosely held atom.", "The carriers' medians are weighted by the heat that each mode carries, and that of the free path needn't be the product of the other two. These medians follow whichever modes still carry the heat, so more scattering can raise them.", "The carriers' speed along a direction is only its part that way, and the figures that name no direction are of the mean.", "Branches are counted from the lowest at each wavevector.", "The phonons' mesh has 1,100 wavevectors, and a listed mode's share of the heat is that of all its equivalent wavevectors together. The modes nearest Γ also stand for the longer waves that the mesh misses, so their shares, and those of the lowest frequencies, depend on the mesh. The four-phonon rates are sampled at random, so the lifetime and share of a mode that is scattered mostly that way can be far off.", "Tunnelling between branches is in the conductivity, and is left out of the shares of the heat and of the medians.", "An element's sites are numbered in the order in which the structure lists them.", "Wavevectors q are in the reciprocal axes of the conventional cell.", "The vibrations are calculated without spin–orbit coupling, which can shift them with such heavy atoms."], "caution": "Some of these results are doubtful; see the notes after them.", "values": {"conductivity_W_per_m_K": 0.63, "conductivity_by_axis_W_per_m_K": {"a": 0.85, "b": 0.85, "c": 0.17}, "isotopically_pure_conductivity_W_per_m_K": 0.64, "conductivity_in_100_nm_grains_W_per_m_K": 0.6, "conductivity_by_axis_within_one_100_nm_grain_W_per_m_K": {"a": 0.82, "b": 0.82, "c": 0.17}, "frequency_below_which_heat_is_carried_in_100_nm_grains_cm-1": {"50%": 83, "90%": 164}, "percent_of_heat_by_the_lowest_three_branches_in_100_nm_grains": 19, "lattice_thermal_diffusivity_mm2_per_s": 0.36, "isochoric_heat_capacity_MJ_per_m3_K": 1.74, "heat_carriers": {"median_free_path_nm": 2.5, "median_speed_km_per_s": 1.1, "median_lifetime_ps": 2.3, "percent_of_heat_capacity_that_carries_half_the_heat": 7.9}, "heat_carriers_along_the_best_direction": {"median_speed_km_per_s": 0.99, "median_lifetime_ps": 2.2, "percent_of_heat_capacity_that_carries_half_the_heat": 4.8}, "heat_carriers_along_the_worst_direction": {"median_speed_km_per_s": 0.5, "median_lifetime_ps": 2.6, "percent_of_heat_capacity_that_carries_half_the_heat": 1.5}, "frequency_below_which_heat_is_carried_cm-1": {"50%": 82, "90%": 163}, "percent_of_heat_by_frequency_cm-1": {"0 to 20": 16, "20 to 40": 16, "40 to 60": 4, "60 to 80": 12, "80 to 100": 19, "100 to 120": 14, "120 to 140": 5, "140 to 160": 3, "160 to 180": 4, "180 to 200": 2, "over 200": 4}, "percent_of_heat_by_branch": {"1": 10, "2": 7, "3": 3, "4": 5, "5": 5, "6": 3, "7 to 27": 67}, "modes_that_carry_the_most_heat": [{"branch": 4, "at": "q = (1/11, 1/5, 0)", "equivalent_wavevectors": 4, "frequency_cm-1": 24, "speed_km_per_s": 2.6, "lifetime_ps": 6.3, "percent_of_heat": 1.0}, {"branch": 1, "at": "q = (1/11, 0, 0)", "equivalent_wavevectors": 2, "frequency_cm-1": 3, "speed_km_per_s": 0.69, "lifetime_ps": 140, "percent_of_heat": 0.8}, {"branch": 4, "at": "q = (1/11, 1/5, 1/5)", "equivalent_wavevectors": 8, "frequency_cm-1": 25, "speed_km_per_s": 2.1, "lifetime_ps": 3.5, "percent_of_heat": 0.6}, {"branch": 2, "at": "q = (1/11, 1/5, 1/5)", "equivalent_wavevectors": 8, "frequency_cm-1": 13, "speed_km_per_s": 1.3, "lifetime_ps": 8.9, "percent_of_heat": 0.6}, {"branch": 1, "at": "q = (1/11, 1/5, 1/5)", "equivalent_wavevectors": 8, "frequency_cm-1": 9, "speed_km_per_s": 1.0, "lifetime_ps": 12, "percent_of_heat": 0.6}, {"branch": 1, "at": "q = (1/11, 1/5, 0)", "equivalent_wavevectors": 4, "frequency_cm-1": 9, "speed_km_per_s": 1.4, "lifetime_ps": 12, "percent_of_heat": 0.5}, {"branch": 2, "at": "q = (1/11, 0, 2/5)", "equivalent_wavevectors": 4, "frequency_cm-1": 13, "speed_km_per_s": 1.8, "lifetime_ps": 9.5, "percent_of_heat": 0.5}, {"branch": 2, "at": "q = (0, 0, 1/5)", "equivalent_wavevectors": 2, "frequency_cm-1": 6, "speed_km_per_s": 1.1, "lifetime_ps": 30, "percent_of_heat": 0.5}], "heat_capacity_weighted_anharmonic_linewidth_percent_of_frequency": 6.1, "that_linewidth_without_four_phonon_scattering_percent": 3.3, "cubic_forces_at_classical_thermal_displacements_percent_of_harmonic": 23, "four_phonon_percent_of_heat_carrying_phonons_scattering": 29, "tunnelling_percent_of_conductivity": 17}, "structure": {"cell": {"a": 6.02, "b": 10.559, "c": 12.845}, "sites": [["Tl", "8i", 0, 0, 0.3594], ["Ni", "4a", 0, 0, 0], ["Ni", "8e", 0.25, 0.25, 0], ["Se", "16m", 0, 0.1649, 0.1193]], "relaxed_in": "r²SCAN", "starting_structure": "a calculated one from the Alexandria database"}, "ground_state": {"method": "r²SCAN", "program": "dft", "energy_above_hull_meV_per_atom": 9, "magnetic_order": "none"}, "notes_on_the_results": {"notes": ["The conductivity would be 55% higher without four-phonon scattering, and unchanged in the relaxation-time approximation.", "Our own correction for the longest sound waves, which phono3py's mesh samples poorly, gives 3% of the conductivity.", "The grains' walls are taken to scatter every phonon. The conductivity in grains includes 0.11 W/(m K) of tunnelling, which was calculated again with the walls' scattering added to the modes' widths. The values by axis within one grain include tunnelling.", "Tunnelling isn't calculated again for the mean values without four-phonon scattering and with one isotope of each element, but is held at 0.11 W/(m K).", "By the fitted force constants, the lowest optical mode at Γ is 24 cm⁻¹, moving the atoms mostly along b, with 100% of its kinetic energy on Tl; and the lowest mode of the waves that double the cell, at the zone-boundary point q = (0, 0, 1), is 3 cm⁻¹, moving the atoms mostly along a, with 43% of its kinetic energy on Se, 31% on Tl and 26% on Ni (17% on Ni2). Under 40 cm⁻¹ the fit can be off by tens of cm⁻¹, and can hide a weak instability. A mode can be low because its atoms are heavy, so these shares needn't show which atom is held most loosely.", "At 300 K its phonons are strongly damped. Heat then also shifts their frequencies, which is left out, and can change the value by a third or more.", "In its harmonic spectrum, by frozen waves, a mode at Γ or on the zone's boundary is too soft, beside the calculation's noise, to be sure of its frequency or that it's real.", "The remaining notes are on the crystal's structure and ground state.", "Without spin–orbit coupling, a narrow gap in r²SCAN of a compound of Sb, Te, Hg or Tl can be too wide as well as too narrow."]}, "run_times": {"this_property": ["Drawing of randomly displaced supercells: 1 s on 4 vCPUs (Intel Xeon).", "r²SCAN single point, 136 runs: from 13 s (27 atoms, 24 k-points) to 2.3 min (27 atoms, 80 k-points) on 16 vCPUs (Intel Xeon), summing to 99 min.", "phono3py and FourPhonon, phonon Boltzmann transport with three-phonon scattering and randomly sampled four-phonon processes, after a fit of force constants to given forces (9 atoms, 1,100 three-phonon q-points): 6.2 min on 16 vCPUs (AMD EPYC).", "Together these used 28 vCPU-hours."]}}